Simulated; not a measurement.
{"formula": "YFe4P12", "space_group": "Im-3", "property": "electron–phonon coupling and superconductivity", "method": {"name": "An attempt at harmonic phonons and their coupling to the electrons by linear response in r²SCAN, without spin–orbit coupling, and then at the isotropic Eliashberg equations, with an assumed μ* of 0.13, the conventional value (arXiv:cond-mat/9604124), which we take at the phonons' root mean square energy", "program": "dft"}, "notes": ["The DFT code relaxed the crystal again in r²SCAN, where its volume is the same. Linear response gave its harmonic phonons and their coupling to the electrons, on a mesh that stands for a supercell 13 Å wide. The electrons' smearing of 0.4 eV, with which the phonons were calculated, can hide a weak charge-density wave. For the sums over the Fermi surface, the phonons and their coupling were interpolated onto a much denser mesh.", "The remaining notes are on the crystal's structure and ground state.", "r²SCAN puts the magnetic metals Cr, Fe and Co too low in energy beside many of their compounds, so one that has been made can seem unstable, most of all where that element is among its competing phases."], "caution": "Some of these results are doubtful; see the notes after them.", "structure": {"cell": {"a": 7.757}, "sites": [["Y", "2a", 0, 0, 0], ["Fe", "8c", 0.25, 0.25, 0.25], ["P", "24g", 0, 0.1499, 0.3521]], "relaxed_in": "r²SCAN", "starting_structure": "a calculated one from the Materials Cloud three-dimensional crystals database, as copied in the data set Massive Atomic Diversity"}, "values": {"electron_phonon_coupling_lambda": null, "superconducting_temperature_K": null}, "ground_state": {"method": "r²SCAN", "program": "dft", "energy_above_hull_meV_per_atom": 31, "magnetic_order": "none"}, "notes_on_the_results": {"notes": ["No value is given. Its Fermi surface has features that are too fine for the mesh. There were 2 runs, in which the phonons' mesh, the k-points and the Fermi surface's mesh stood for supercells of the following widths. At 13, 27 and 81 Å, the Fermi surface wasn't well resolved, and λ was 1.00. At 13, 27 and 107 Å, the same happened. No larger mesh was tried, by our limits on a calculation's memory and time.", "The run's numbers follow all the same. They may be far off.", "Coupling: λ = 1.00, with 0.59 states per eV per atom at r²SCAN's Fermi level. The density of states is averaged over much less than 0.1 eV, and a mean over that range differs from it. The phonons that couple have a logarithmic mean of 31.3 meV and a root mean square of 35.0 meV, so λ⟨ω²⟩ = 1218 meV². That product goes inversely as the mass of the atoms that move, so it weighs light atoms most, and compares the strength of scattering only between crystals of like masses. The highest phonon is 54.9 meV.", "Phonons under 30.5 meV give half of λ. By wavevector, the 37% of the zone that couples most strongly gives half. The three lowest of the 51 branches give 4%. By the atoms that move, Y gives 0.04, Fe gives 0.24 and P gives 0.71.", "Transition: the isotropic Eliashberg equations give 21.4 K with an assumed repulsion of μ* = 0.13 at the phonons' root mean square energy, 25.7 K with 0.10 and 17.4 K with 0.16. McMillan's formula gives 21.6 K, and Allen and Dynes's 22.7 K.", "The anisotropic equations, which let the gap vary over the Fermi surface as it can in a clean crystal, and follow the density of states away from the Fermi level, give 20.7 K. At a quarter of that temperature, the middle 90% of the states at the Fermi level have gaps of 1.84 to 3.79 meV, a spread of 58% of their mean. They fall into two groups, with about 10% of the states near 1.84 and the rest near 3.52 meV.", "The coupling makes the electrons 1 + λ = 2.00 times as heavy, and with that their heat capacity over the temperature is γ = 46.89 mJ/(mol K²) per formula unit. The bands alone give a plasma energy of E = 1.6 eV and a Fermi speed of v = 0.15 × 10⁶ m/s, in the mean over directions. Without defects, the London penetration depth is then ħc√(1 + λ)/E = 172 nm. Mitrović's fit gives a superconducting gap of Δ = 3.56 meV for the isotropic transition, and so a coherence length of ħv/(πΔ(1 + λ)) = 4.54 nm. The isotropic gap and coherence length may be far off in a crystal with two groups of gaps.", "With an eighth of the points on the mesh for the Fermi surface, λ comes out within 1%, and the transition 0.1 K higher. The density of states on the mesh for the Fermi surface is 11% above the converged one, so λ is probably about as much too high. The figure that is given for the states at the Fermi level is the converged one, and not the mesh's. These numbers are from the run at 13, 27 and 107 Å.", "The Fermi level lies on a narrow peak, where the density of states is 27% above its mean over about 0.2 eV either way. The smeared phonons don't feel that peak, and scattering would wash it out, so λ may be too high."], "on_the_method": {"known_error": "In our tests on 39 superconductors it gave 0.3 to 5.5 times the measured transition temperature, and typically 1.3 times, on 20 its λ was typically 1.5 times the value inferred from experiment, and a few metals that hardly superconduct, or don't, got transitions of up to 12 K. Those runs had passed the checks that this one failed."}}, "run_times": {"this_property": ["r²SCAN single point, 2 runs (17 atoms): 8 s (4×4×4 k-mesh) and 14 s (8×8×8 k-mesh) on 4 vCPUs (AMD EPYC).", "r²SCAN relaxation (17 atoms, 6×6×6 k-mesh, 2 steps): 7 s on 16 vCPUs (AMD EPYC).", "r²SCAN DFPT electron–phonon coupling with its ground state, Boltzmann resistivity and Eliashberg equations, 2 runs (17 atoms, 4×4×4 k-mesh, 2×2×2 q-mesh): 14 min (16×16×16 fine k- and q-mesh) and 15 min (12×12×12 fine k- and q-mesh) on 60 vCPUs (AMD EPYC).", "Together these used 29 vCPU-hours."]}}